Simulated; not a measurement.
{"formula": "Ti2VIn", "space_group": "P4/mmm", "property": "altermagnetism and spin splitting", "method": {"name": "r²SCAN", "program": "dft", "known_error": "Its classing of a given order agreed with a second analysis for all 137 antiferromagnets in our tests, so it is as sure as the calculated order and structure."}, "notes": ["The remaining notes are on the crystal's structure and ground state.", "r²SCAN can give a metal moments that are too large, or that the real one lacks, and can choose the wrong order."], "structure": {"cell": {"a": 3.295, "c": 6.407}, "sites": [["Ti", "2g", 0, 0, 0.2175], ["V", "1c", 0.5, 0.5, 0], ["In", "1d", 0.5, 0.5, 0.5]], "relaxed_in": "r²SCAN", "starting_structure": "a calculated one from the Open Quantum Materials Database"}, "values": {"is_altermagnet": false, "largest_spin_moment_within_a_sphere_μB": 1.53}, "ground_state": {"method": "r²SCAN", "program": "dft", "energy_above_hull_meV_per_atom": 0, "magnetic_order": "antiferromagnetic"}, "notes_on_the_results": {"notes": ["In the calculated order, spins are parallel out to 4.66 Å, and opposed in all of the V–V pairs at 6.41 Å and in none at 6.59 Å. The real crystal's pattern can be another.", "It isn't an altermagnet, since a translation takes one spin's atoms to the other's, which makes the two spins' bands the same at every k-point. None of the orders that were searched is one."]}}